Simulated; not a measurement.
{"formula": "KYTi2O6", "space_group": "C2/c", "property": "electric field gradients and quadrupole couplings", "method": {"name": "r²SCAN", "program": "dft", "known_error": "In our tests on 74 crystals, 83 quadrupole couplings of various elements lay typically 10% from the measured ones, and within 25% four times in five, though small ones can be far off."}, "notes": ["The gradients are for atoms at rest. Vzz is the tensor's principal value of largest size. A coupling is the size of eQVzz/h, for the isotope's tabulated quadrupole moment Q (Stone, IAEA, INDC(NDS)-0833, 2021). A site's number counts its element's sites in the structure's order.", "The remaining notes are on the crystal's structure and ground state.", "In a wide-gap oxide of Ti, V, Nb, Ta, Mo or W, the gap in r²SCAN is typically 0 to 15% below the measured edge of absorption, by our tests."], "caution": "Some of these results are doubtful; see the notes after them.", "values": {"sites": {"K": {"Vzz_1e21_V_per_m2": 1.73, "asymmetry": 0.7, "isotope": "39K", "quadrupole_coupling_size_MHz": 2.52, "highest_NQR_line_MHz": 1.36}, "Y": {"Vzz_1e21_V_per_m2": 0.84, "asymmetry": 0.45}, "Ti": {"Vzz_1e21_V_per_m2": -3.53, "asymmetry": 0.28, "Vzz_axis": "at 21° to its shortest bond (to O)", "isotope": "49Ti", "quadrupole_coupling_size_MHz": 21.1, "highest_NQR_line_MHz": 4.49}, "O1": {"Vzz_1e21_V_per_m2": 0.83, "asymmetry": 0.99, "isotope": "17O", "quadrupole_coupling_size_MHz": 0.516, "highest_NQR_line_MHz": 0.137}, "O2": {"Vzz_1e21_V_per_m2": 0.39, "asymmetry": 0.88, "isotope": "17O", "quadrupole_coupling_size_MHz": 0.241, "highest_NQR_line_MHz": 0.065}, "O3": {"Vzz_1e21_V_per_m2": 1.83, "asymmetry": 0.36, "isotope": "17O", "quadrupole_coupling_size_MHz": 1.13, "highest_NQR_line_MHz": 0.331}}}, "structure": {"cell": {"a": 10.625, "b": 9.902, "c": 6.022, "beta": 105.89}, "sites": [["K", "4e", 0, 0.1888, 0.25], ["Y", "4e", 0, 0.5965, 0.25], ["Ti", "8f", 0.2105, 0.0882, 0.7831], ["O", "8f", 0.1112, 0.422, 0.1293], ["O", "8f", 0.147, 0.2522, 0.7152], ["O", "8f", 0.1505, 0.0129, 0.0165]], "relaxed_in": "r²SCAN", "starting_structure": "a calculated one from the Alexandria database"}, "ground_state": {"method": "r²SCAN", "program": "dft", "energy_above_hull_meV_per_atom": 20, "magnetic_order": "none"}, "notes_on_the_results": {"notes": ["Where the asymmetry is near 1, Vzz's sign and axis say little."]}, "run_times": {"this_property": ["r²SCAN single point with electric field gradients (20 atoms, 120 k-points): 9 s on 16 vCPUs (Intel Xeon)."]}}